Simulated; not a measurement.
{"formula": "Mo3Ni2Pt4", "space_group": "C2/m", "property": "optical response and colour of a metal", "method": {"name": "r²SCAN", "program": "dft", "known_error": "In our tests on 21 metals, its reflectance near 633 nm missed the measured one by 4 percentage points in the median, but by 19 to 28 in copper, TiN and AuAl₂, and in an earlier test by 38 in VN."}, "notes": ["The spectrum is that of independent particles, without local fields or spin–orbit coupling. The free electrons' damping isn't calculated, but taken as 0.1 eV. The transitions between bands are smeared by 0.1 eV, and their lifetimes, which would smooth peaks and dips, are left out.", "A reflectance is a flat surface's at normal incidence, and the colour is that of its mirror reflection in daylight. They and ε are means over polarisations. The film is free-standing and has that mean ε, and the sunlight is AM1.5G. The sphere is far smaller than the wavelength, and a value for a range is a mean over photon energy.", "The lowest plasmon is taken as the first energy at which ε₁ rises through zero with an ε₂ under 2, or under 5 if that zero is sharp."], "structure": {"cell": {"a": 8.67, "b": 3.792, "c": 8.182, "beta": 107.54}, "sites": [["Mo", "2a", 0, 0, 0], ["Mo", "4i", 0.3235, 0, 0.4393], ["Ni", "4i", 0.3408, 0, 0.7793], ["Pt", "4i", 0.0047, 0, 0.3298], ["Pt", "4i", 0.3302, 0, 0.1099]], "relaxed_in": "r²SCAN", "starting_structure": "a calculated one from the Alexandria database"}, "values": {"unscreened_plasma_energy_of_free_electrons_eV": 3.21, "least_unscreened_plasma_energy_over_polarisations_eV": 3.06, "polarisation_of_plasmon_and_onset": "none, as they are those of the mean ε", "lowest_plasmon_eV": null, "interband_onset_eV": null, "reflectance_percent": {"450 nm": 64, "550 nm": 65, "633 nm": 64, "650 nm": 64}, "permittivity_at_633_nm": {"ε1": 3.8, "ε2": 43}, "interband_ε2": {"0.5 eV": 106, "0.75 eV": 73, "1 eV": 60, "1.25 eV": 45, "1.5 eV": 45, "2 eV": 42, "3 eV": 29, "5 eV": 8.7}, "colour_CIELAB": {"L*": 84, "a*": -1, "b*": 0, "C*": 1}, "sunlight_absorbed_by_an_opaque_piece_percent": 34, "daylight_through_a_10_nm_film_percent": 9, "width_of_hyperbolic_range_eV": 0.0, "absorption_of_a_small_sphere_in_water_um2_per_um3": {"400 to 700 nm": 7.5, "700 to 1350 nm": 2.9}, "mean_interband_ε2_from_800_to_2500_nm": 62}, "ground_state": {"method": "r²SCAN", "program": "dft", "energy_above_hull_meV_per_atom": 80, "magnetic_order": "none"}, "notes_on_the_results": {"notes": ["The free electrons' plasma energy is 3.21 eV (3.4 along b, 3.2 nearly perpendicular to the ab plane and 3.1 at 8° from a). The mean ε₁ first rises through zero at 0.69 eV, but with an ε₂ of 79 that is too damped to count as a plasmon. The mean ε has no plasmon up to 24 eV.", "The mean ε₂ of the transitions between bands is already over 1 at 0.3 eV, the lowest energy that is looked at, so no onset is given.", "At 633 nm, depending on the polarisation, the reflectance runs from 62 to 65%, a contrast of 3 points.", "The absorption of a small sphere of it in water has no strong, clear peak between 0.5 and 5 eV, but rises to 57 μm² per μm³ by 5 eV. The sphere's plasmon needs ε₁ near −3.5 and a small ε₂.", "From 0.39 eV to 1.13 eV, ε₁ is negative for one polarisation and positive for another, and that is the widest of several such stretches. But to count as hyperbolic it has to be larger in size than ε₂ in both, and no such range is 0.05 eV wide. Within that stretch it comes nearest at 0.68 eV, where ε is −9.7 + 84i along b and 9.4 + 84i at 16° from c."]}, "run_times": {"this_property": ["r²SCAN single point with independent-particle optics (9 atoms, 576 k-points, 144-point k-mesh for the optics, 161 bands, k·p interpolation between the k-points): 46 s on 16 vCPUs (Intel Xeon)."]}}